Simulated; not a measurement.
{"formula": "NbB2", "space_group": "I4_1/amd", "property": "electron–phonon coupling and superconductivity", "method": {"name": "Harmonic phonons and their coupling to the electrons by linear response in r²SCAN, without spin–orbit coupling, and then the isotropic Eliashberg equations, with an assumed μ* of 0.13, the conventional value (arXiv:cond-mat/9604124), which we take at the phonons' root mean square energy", "program": "dft", "known_error": "In our tests on 39 superconductors it gave 0.3 to 5.5 times the measured transition temperature, and typically 1.3 times, on 20 its λ was typically 1.5 times the value inferred from experiment, and a few metals that hardly superconduct, or don't, got transitions of up to 12 K."}, "notes": ["The mesh of phonons stands for a supercell 13 Å wide. The electrons' smearing of 0.4 eV, with which the phonons were calculated, can hide a weak charge-density wave. For the sums over the Fermi surface, the phonons and their coupling were interpolated onto a much denser mesh.", "Our own script gets the gap at 0 K, which is Δ and not 2Δ, from the isotropic transition by Mitrović's fit, the coherence length from that gap, and the penetration depth from λ and the plasma energy, as means over directions for a crystal without defects."], "caution": "Some of these results are doubtful; see the notes after them.", "structure": {"origin_choice": 2, "cell": {"a": 3.201, "c": 10.79}, "sites": [["Nb", "4a", 0, 0.75, 0.125], ["B", "8e", 0, 0.25, 0.2918]], "relaxed_in": "r²SCAN", "starting_structure": "a calculated one from the Alexandria database"}, "values": {"electron_phonon_coupling_lambda": 0.69, "lambda_by_the_element_that_moves": {"Nb": 0.44, "B": 0.25}, "three_lowest_branches_share_of_lambda_percent": 36, "most_strongly_coupled_share_of_the_zone_that_gives_half_of_lambda_percent": 47, "superconducting_temperature_K": 9.3, "superconducting_temperature_at_other_mu_star_K": {"0.10": 13, "0.16": 6.5}, "superconducting_temperature_anisotropic_K": 9.8, "superconducting_temperature_by_mcmillans_formula_K": 10, "superconducting_temperature_by_allen_and_dynes_formula_K": 11, "superconducting_gap_meV": 1.4, "gap_spread_percent": 29, "london_penetration_depth_nm": 31, "coherence_length_nm": 74, "sommerfeld_coefficient_with_phonon_enhancement_mJ_per_K2_per_mol_of_formula_units": 3.9, "states_of_both_spins_at_fermi_level_per_eV_per_atom": 0.33, "plasma_energy_eV": 8.2, "root_mean_square_fermi_speed_1e6_m_per_s": 0.85, "coupling_weighted_logarithmic_mean_phonon_energy_meV": 35, "coupling_weighted_root_mean_square_phonon_energy_meV": 47, "lambda_times_mean_square_phonon_energy_meV2": 1500, "phonon_energy_below_which_half_of_lambda_lies_meV": 26, "highest_phonon_energy_meV": 97}, "measured": ["Measured on NbB2 (P6/mmm): Sommerfeld coefficient 0.787 mJ/(K²·mol of atoms).", "Measured on NbB2 (P6/mmm): Sommerfeld coefficient 0.74 mJ/(K² mol of atoms) (roughly, below 10 K, by relaxation calorimetry, on a polycrystal).", "Measured on NbB2 (P6/mmm): Sommerfeld coefficient 0.777 mJ/(K²·mol of atoms).", "Measured on NbB2 (P6/mmm): electron–phonon coupling constant 0.36 (polycrystal, by McMillan's formula, McMillan formula from calorimetric Tc and Debye temperature).", "Measured on NbB2 (P6/mmm): superconducting temperature 0.62 K (conflicting reports).", "Measured on NbB2 (AlB2 type, P6/mmm): superconducting temperature 0.6 K."], "ground_state": {"method": "r²SCAN", "program": "dft", "energy_above_hull_meV_per_atom": 19, "magnetic_order": "none"}, "notes_on_the_results": {"notes": ["The anisotropic transition temperature is from equations that let the gap vary over the Fermi surface, and follow the density of states away from the Fermi level. At a quarter of that temperature, the middle 90% of the states at the Fermi level have gaps of 1.28 to 1.72 meV, a spread of 29% of their mean.", "With an eighth of the points on the mesh for the Fermi surface, λ comes out within 1%, and the transition within 0.1 K. The full mesh's density of states is within 3% of the converged one. The phonons' own mesh wasn't refined. At q = (0.5, 0, 0.5) in the reciprocal axes of the cell that is given, where a distortion would double the primitive cell, the phonons are merely interpolated, so an instability there could be missed.", "The remaining notes are on the crystal's structure and ground state.", "Another structure of this formula, one from the Materials Project in space group P6/mmm, lies 17 meV per atom below the crystal."]}, "run_times": {"this_property": ["r²SCAN single point, 2 runs (6 atoms): 4 s (147 k-points) and 14 s (1,728 k-points) on 4 vCPUs (Intel Xeon).", "r²SCAN relaxation (6 atoms, 800 k-points, 5 steps): 9 s on 4 vCPUs (Intel Xeon Platinum 8488C).", "r²SCAN DFPT electron–phonon coupling with its ground state, Boltzmann resistivity and Eliashberg equations (6 atoms, 864 k-points, 32-point q-mesh, 16,384-point fine k- and q-mesh): 53 min on 60 vCPUs (Intel Xeon).", "Together these used 53 vCPU-hours."]}}